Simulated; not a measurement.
{"formula": "K2OsO4", "space_group": "C2/m", "property": "effective masses", "method": {"name": "r²SCAN without spin–orbit coupling or phonons, as the bare bands' conductivity masses, averaged over each edge's carriers at 300 K", "program": "The DFT code and BoltzTraP2 26.3.1"}, "notes": ["A carrier's mass is the harmonic mean over directions.", "The distance to the next band is the least at one k-point, among the states within 0.1 eV of the edge.", "The masses are averaged over magnetic domains.", "Spin–orbit coupling on its heavy atoms can change the masses markedly.", "The moments are held in their order, which a real crystal may have lost at 300 K. Another order, even of nearly the same energy, can halve or double a heavy mass.", "Values are capped at 50 mₑ. A heavier mass is only rough, and the interpolation's noise can make it far too light.", "The remaining notes are on the crystal's structure and ground state.", "With spin–orbit coupling a gap in r²SCAN is usually too narrow, so it needn't be nearer the real one than the gap without.", "The magnetic orders were compared without spin–orbit coupling, which is strong on Os, and can change which is lowest.", "r²SCAN can choose the wrong magnetic order, or give one to a crystal that really has none."], "caution": "Some of these results are doubtful; see the notes after them.", "values": {"electron_mass_mₑ": 24, "electron_masses_by_direction_mₑ": {"along a": 12, "along b": 29, "normal to the ab plane": "over 50"}, "electron_density_of_states_mass_mₑ": 15, "effective_density_of_conduction_states_at_300_K_per_cm3": 1.4e+21, "distance_to_the_next_conduction_band_of_its_spin_eV": 0.03, "hole_mass_mₑ": 22, "hole_masses_by_direction_mₑ": {"at 5° from c": 9.5, "at 5° from the normal to the bc plane": "over 50", "along b": "over 50"}, "hole_density_of_states_mass_mₑ": 13, "effective_density_of_valence_states_at_300_K_per_cm3": 1.2e+21, "distance_to_the_next_valence_band_of_its_spin_eV": 0.0}, "structure": {"cell": {"a": 12.447, "b": 6.027, "c": 7.526, "beta": 116.05}, "sites": [["K", "4i", 0.012, 0, 0.2365], ["K", "4i", 0.3439, 0, 0.2478], ["Os", "4i", 0.3246, 0, 0.7731], ["O", "4i", 0.1653, 0, 0.6239], ["O", "4i", 0.413, 0, 0.639], ["O", "8j", 0.1423, 0.2567, 0.0744]], "relaxed_in": "r²SCAN", "starting_structure": "a calculated one, made by putting other elements into a structure from the Materials Project or the Crystallography Open Database and relaxing it with the learned potential PET-OMat"}, "ground_state": {"method": "r²SCAN", "program": "dft", "energy_above_hull_meV_per_atom": 64, "magnetic_order": "antiferromagnetic", "kind_of_order_is_decided_in_this_method": false}, "notes_on_the_results": {"notes": ["Electrons: 11.8 mₑ along a, 28.7 along b and 270 normal to the ab plane, with a harmonic mean of 24.3. Their density-of-states mass, with all bands and valleys, is 14.9 mₑ. At the edge's own wavevector, the next band of its spin lies 0.04 eV higher. Among the states within 0.1 eV of the edge, that vertical distance falls to about 0.03 eV.", "Holes: 9.48 mₑ at 5° from c, 56 at 5° from the normal to the bc plane and 80 along b, with a harmonic mean of 22.1. Their density-of-states mass, with all bands and valleys, is 12.8 mₑ. At the edge's own wavevector, the next band of its spin lies 0.19 eV lower. Among the states within 0.1 eV of the edge, that vertical distance falls to zero.", "The gap of these bands, 1.24 eV, is well under HSE06's, 2.44, so their edges may be other states than the real ones, or have other shapes.", "The magnetic cell is twice as large as the crystal's primitive cell. That folds the bands, so the next band can be the same one, brought from another wavevector.", "The remaining notes are on the crystal's structure and ground state.", "Started from a learned potential's guess instead, DFT relaxes the crystal into another form, with space group C2/m and 18.02 Å³ per atom, which is 10 meV per atom lower.", "The crystal lies 64 meV per atom above another structure of this formula, one from our own calculations in space group Amm2.", "Without a U, the gap in r²SCAN of a compound with moments on an open d shell can be several times too narrow."], "on_the_method": {"known_error": "We have no test on magnets or on bands as narrow as its electrons' and holes', whose masses depend strongly on the functional, and whose real carriers often hop as small polarons."}}, "run_times": {"this_property": ["r²SCAN single point with band energies, 5 runs (28 atoms, 108 k-points, spin-polarised): from 36 s (bands at 1 k-point) to 2.6 min (bands at 320 k-points) on 16 vCPUs (Intel Xeon), summing to 8.8 min.", "BoltzTraP2, band interpolation and Boltzmann transport (28 atoms, 18 bands, 172 irreducible k-points): 4 s on 4 vCPUs (AMD EPYC).", "Together these used 2.4 vCPU-hours."]}}